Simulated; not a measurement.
{"formula": "MnFeIr6", "space_group": "P4/mmm", "property": "plasma frequency and Fermi velocity", "method": {"name": "r²SCAN", "program": "The DFT code and BoltzTraP2 26.3.1", "known_error": "In our tests on 28 metals, its plasma frequencies missed the measured ones by 13% in the median and were mostly too high, most of all in the magnets Fe and FeSn, at 1.7 and 2.6 times the measured."}, "notes": ["BoltzTraP2 interpolated the bands from 1105 irreducible k-points. The sums over the Fermi surface are at 300 K, without spin–orbit coupling. The plasma frequency is Drude's, unscreened. All electrons are taken to have one mean free path λ, which isn't calculated. Correlations that make electrons heavier are left out.", "These are the figures of the magnetic order that is given, and can change much with that order.", "The remaining notes are on the crystal's structure and ground state.", "r²SCAN puts the magnetic metals Cr, Fe and Co too low in energy beside many of their compounds, so one that has been made can seem unstable, most of all where that element is among its competing phases.", "r²SCAN can give a metal moments that are too large, or that the real one lacks, and can choose the wrong order."], "values": {"plasma_frequency_eV": 5.22, "rms_fermi_velocity_1e5_m_per_s": 4.07, "resistivity_times_mean_free_path_1e-16_ohm_m2": 8.27, "lowest_plasma_frequency_eV": 4.84, "highest_plasma_frequency_eV": 5.4, "resistivity_times_mean_free_path_along_best_axis_1e-16_ohm_m2": 7.9, "resistivity_times_mean_free_path_along_worst_axis_1e-16_ohm_m2": 9.13, "spin_polarisation_of_current_percent": -9}, "structure": {"cell": {"a": 3.816, "c": 7.617}, "sites": [["Mn", "1a", 0, 0, 0], ["Fe", "1b", 0, 0, 0.5], ["Ir", "1c", 0.5, 0.5, 0], ["Ir", "1d", 0.5, 0.5, 0.5], ["Ir", "4i", 0, 0.5, 0.2517]], "relaxed_in": "r²SCAN", "starting_structure": "a calculated one from the Alexandria database"}, "ground_state": {"method": "r²SCAN", "program": "dft", "energy_above_hull_meV_per_atom": 22, "magnetic_order": "ferrimagnetic"}, "notes_on_the_results": {"notes": ["The plasma frequency is 5.40 eV in the ab plane and 4.84 along c, with a root mean square of 5.22.", "The resistivity times λ is 7.90 × 10⁻¹⁶ Ω m² in the ab plane and 9.13 along c, with a harmonic mean of 8.27.", "The mean plasma frequency is 3.52 eV for the majority spin and 3.85 eV for the minority spin, which add in squares. In these sums the two spins have 0.32 and 0.55 states per eV and atom, with root-mean-square velocities of 4.52 and 3.78 × 10⁵ m/s. With one relaxation time, the current's spin polarisation is 9%, in favour of the minority spin."]}, "run_times": {"this_property": ["r²SCAN single point with band energies, 8 runs (8 atoms, 810 k-points, spin-polarised): from 13 s (bands at 75 k-points) to 23 s (bands at 320 k-points) on 16 vCPUs (AMD EPYC), summing to 2.5 min.", "BoltzTraP2, band interpolation and Boltzmann transport, 4 runs (8 atoms): from 8 s (19 bands, 75 irreducible k-points) to 16 s (20 bands, 1,105 irreducible k-points) on 4 vCPUs (Intel Xeon), summing to 43 s.", "Together these used 43 vCPU-minutes."]}}